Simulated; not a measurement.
{"formula": "SrCaTeSe", "space_group": "R3m", "property": "point defect", "of": {"defect": "N on Se's site"}, "method": {"name": "r²SCAN+rVV10 supercell at one k-point, searched from several starting structures in PBEsol, corrected for its size, and set against HSE06's band edges", "program": "VASP 6.6.1, with our DFT code for the band edges and the permittivity, and pydefect 0.10.1 for the correction", "known_error": "Twenty-four acceptors' levels were 0.26 eV from measured ones on average, and mostly too deep, and localised holes were up to 0.8 eV too deep; formation energies were 0.5 eV off for Schottky and Frenkel pairs, nearly all in halides, and a like calculation of neutral oxygen vacancies was 0.8 eV off."}, "notes": ["Charges from +3 to −1 were calculated, in a supercell of 48 atoms whose images lie 11.8 Å apart. There, at one mean-value k-point, away from Γ, VASP relaxed 16 defect structures with PBEsol, and then, with r²SCAN+rVV10, the best at each charge that the defect held. A relaxation stops, often at its first step in the second functional, once it is predicted to gain under 4 meV more in the first or 8 meV in the second, and that gain is counted. One that runs out of steps may have up to 50 meV left. The size correction (after Kumagai and Oba) uses a static permittivity of 10.8 to 10.9 by axis.", "N₂ is taken as no richer than at 1000 K and 1 bar, and all else is at 0 K.", "The remaining notes are on the crystal's structure and ground state.", "The gap in r²SCAN+rVV10 is typically 20 to 30% too narrow, by our tests.", "With spin–orbit coupling a gap in r²SCAN+rVV10 is usually too narrow, so it needn't be nearer the real one than the gap without."], "caution": "Some of these results are doubtful; see the notes after them.", "structure": {"cell": {"a": 4.442, "c": 21.86}, "sites": [["Sr", "3a", 0, 0, 0], ["Ca", "3a", 0, 0, 0.4895], ["Te", "3a", 0, 0, 0.2401], ["Se", "3a", 0, 0, 0.7486]], "relaxed_in": "r²SCAN+rVV10", "starting_structure": "a calculated one from the Alexandria database"}, "values": {"host_band_gap_eV": 2.41, "stable_charges": [0, -1], "further_charges_may_be_stable": true, "transition_levels": [{"charges": "0/-1", "above_valence_band_eV": 0.7, "below_conduction_band_eV": 1.71, "kind": "hole localised at the defect"}], "formation_energy_with_fermi_level_at_valence_band_top_eV": {"+1": 2.71, "0": 2.25, "-1": 2.95}, "formation_energy_with_fermi_level_in_mid_gap_eV": 1.74, "growth_for_these_energies": {"favours_the_defect": "most", "chemical_potentials_from_elements_at_0_K_eV": {"N": -1.03, "Se": -3.54}, "in_equilibrium_with": ["the phases into which the crystal would decompose, in its place", "N₂ gas at 1000 K and 1 bar", "solid CaSe from the Materials Project", "solid SrTe from the Materials Project", "solid SrSe from the Materials Project", "solid Ca₆N₂Te₃ from the Materials Project"]}, "unpaired_electrons": {"0": 1, "-1": 0}, "capture_of_a_carrier": {"charge_before": 0, "captures": "electron", "zero_phonon_line_eV": 1.71, "relaxation_energy_eV": 0.59, "mean_phonon_energy_meV": 20, "huang_rhys_factor": 30.0, "classical_barrier_to_nonradiative_capture_eV": 0.54, "emission_peak_if_radiative_eV": 1.13, "emission_width_at_300_K_eV": 0.42}}, "ground_state": {"method": "r²SCAN+rVV10", "program": "our DFT code", "energy_above_hull_meV_per_atom": 42, "magnetic_order": "none"}, "notes_on_the_results": {"notes": ["Aligned by the mean electrostatic potential, HSE06's valence-band top lies 0.25 eV below r²SCAN+rVV10's, and its conduction-band bottom 0.17 eV above r²SCAN+rVV10's, whose gap is 1.98 eV with the supercell's settings. These values leave out spin–orbit coupling, which narrows the ground state's gap by 0.24 eV. Unless it is said below, a deep level stays put while those edges move, so its depth changes by that edge's shift.", "At the level (0/−1) the hole is localised on a single N (one with 3 Ca and 3 Sr neighbours). Its energy is taken from the orbital that it empties, in the distorted cell with that orbital filled, since r²SCAN would spread it out, and moves with the valence-band top from r²SCAN to HSE06. It isn't known whether the defect can turn positive, since no starting structure put a second hole into the first one's distortion.", "At a charge of −1, it has 3 Ca at 2.52 Å and 3 Sr at 2.89 Å, where Se had 3 Ca at 3.04 Å and 3 Sr at 3.13 Å. At a charge of 0 the defect has the localised hole. 77% of its orbital is on one N. The N's 3 bonds to Ca, of 2.52 Å, lengthen by between 0.16 and 0.23 Å, and its 3 bonds to Sr, of 2.89 Å, lengthen by between 0.11 and 0.15 Å.", "At a charge of +1 it or the atoms near it can rearrange, but the best such structure that was found misses being stable by 0.46 eV where it comes nearest: it has 1 Se at 1.93 Å, 1 Ca at 2.26 Å and 1 Sr at 2.44 Å, where Se had 3 Ca at 3.04 Å and 3 Sr at 3.13 Å (of which 2 Sr are now 3.71 to 5.90 Å away and 2 Ca are now 5.06 to 5.91 Å away), and lies 3.1 Å off the site.", "These energies put the crystal 42 meV per atom above its competing phases of other formulas, so it is taken as level with them, which narrows the chemical potentials' range or fixes them.", "At a charge of 0 the defect can capture an electron from the conduction-band bottom, which frees 1.71 eV. The atoms then move, by 3.4 amu^½ Å in mass-weighted distance, and give 0.59 eV to phonons, so the emission peaks at 1.13 eV. Of that relaxation, 0.18 eV is the correction for the cell's size, mostly for the ions' polarisation beyond it. The motion and its forces are only those within the cell. By the forces that set off that motion, the phonons' mean energy is 20 meV, and so the Huang–Rhys factor is 30. That makes the band 0.25 eV wide at half its height in the cold, and 0.42 eV at 300 K. The two states' parabolas cross 0.54 eV up, which is the classical barrier to capture without light. Any error in HSE06's gap passes into these energies. Stiff modes rule the phonons' mean energy, so the Huang–Rhys factor is a lower bound. In our tests in GaN, this method's emission peaks were 0.15 to 0.9 eV too low.", "These further numbers aren't settled. A state at a charge of +2 isn't counted, since this method can't put a further, loosely held hole on the same footing as the trapped first one. If it is counted, then by r²SCAN+rVV10's own states, at +3, +2, +1, 0 and −1, without the trapped one, (+2/−1) lies 0.13 eV above the valence-band top.", "Only the nearest neighbours are listed, so longer bonds may be left out. HSE06 often makes so wide a gap too narrow, by a few tenths of an eV or, in the widest, by over 2 eV, so levels may lie further from one edge or both than is given, and one just inside the true gap may be missed. The edges' error also passes into the formation energies of charged states, and of those with a shallow or localised carrier."]}, "run_times": {"this_property": ["Our DFT code, r²SCAN single point, 2 runs (4 atoms): 6 s (108 k-points) and 10 s (338 k-points) on 4 vCPUs (AMD EPYC).", "Our DFT code, r²SCAN single point with band energies, 2 runs (4 atoms, 108 k-points): 8 s (bands at 8 k-points) and 13 s (bands at 69 k-points) on 4 vCPUs (AMD EPYC).", "Our DFT code, HSE06 single point (4 atoms, 108 k-points): 14 s on 16 vCPUs (AMD EPYC).", "Our DFT code, r²SCAN single point with band energies (4 atoms, 196 k-points, bands at 4 k-points): 7 s on 4 vCPUs (AMD EPYC).", "Our DFT code, r²SCAN DFPT Γ-point phonons, permittivity and Born charges with their ground state (4 atoms, 108 k-points, further k-points of its own for the field's response): 47 s on 4 vCPUs (AMD EPYC).", "pydefect, finite-size charge corrections, 24 runs: 1 to 4 s each on 4 vCPUs (AMD EPYC), summing to 48 s.", "Its runs, timed or not, include those on the perfect crystal, and any on an element, but not those behind its hull of competing phases."]}}